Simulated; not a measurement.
{"formula": "AgAsSe2", "space_group": "R-3m", "property": "relaxed structure and ground state", "method": {"name": "rVV10", "program": "VASP 6.6.1", "in_general": "The crystal is relaxed with density functional theory in VASP, a plane-wave PAW code, using rVV10, a nonlocal van der Waals functional, with spin. DFT starts from a learned potential's guess (PET-MAD or PET-OMat) where that lies near the starting structure, and from the starting structure too where the guess goes far. A few collinear magnetic orders are tried wherever a moment survives, and the relaxation keeps the starting symmetry unless such an order lowers it. All this is at 0 K, for perfectly ordered crystals, without zero-point energy, spin–orbit coupling or a Hubbard U. VASP gives the energies, forces and stresses, and our own optimiser moves the atoms and the cell, with the stress corrected for the finite cutoff."}, "values": {"volume_Å3_per_atom": 22.59, "density_g_per_cm3": 6.26, "formation_energy_eV_per_atom": -0.072, "band_gap_eV": 0.0, "magnetic_order": "none"}, "structure": {"cell": {"a": 3.974, "c": 19.825}, "sites": [["Ag", "3a", 0, 0, 0], ["As", "3b", 0, 0, 0.5], ["Se", "6c", 0, 0, 0.2466]], "relaxed_in": "rVV10", "starting_structure": "a measured one from the Crystallography Open Database", "before_relaxation": {"space_group": "R-3m", "cell": {"a": 3.915, "c": 20.376}, "sites": [["Ag", "3a", 0, 0, 0], ["As", "3b", 0, 0, 0.5], ["Se", "6c", 0, 0, 0.24]]}}, "measured": ["Measured at an unlisted temperature: a = 3.915 Å and c = 20.376 Å (Izvestiya Vysshikh Uchebnykh Zavedenii, Khimiya i Khimicheskaya Tekhnologiya 28, 7, 1985; COD 1509200). The relaxed volume is 0.2% larger. In the measured cell, the relaxed fractional coordinates put every atom within 0.14 Å of its measured place. One Ag atom's 6 nearest Se in the measured crystal lie at a mean of 2.95 Å, and in the relaxed one the same atoms lie at a mean of 2.87 Å. Either the calculation or the measurement may be at fault, since published coordinates are often much less sure than the cell."], "notes_on_the_results": {"notes": ["Relaxed AgAsSe₂: space group R-3m, 4 atoms in the primitive cell, 22.59 Å³ per atom, 6.26 g/cm³", "Neighbours: Ag has 6 Se at 2.87 Å [AgSe₆ octahedron]. As has 6 Se at 2.79 Å [AsSe₆ octahedron]. Se has 3 As at 2.79 Å and 3 Ag at 2.87 Å. The shortest Ag–Ag distance is 3.97 Å.", "Formation energy: −0.072 eV per atom, from fcc Ag (space group Fm-3m), grey As (space group R-3m) and trigonal Se (space group P3_121).", "Magnetism: no moments. No lower state came from starting with parallel spins.", "Band gap (rVV10): none, as the valence and conduction bands overlap, by at least 0.13 eV. The density of states at the Fermi level, averaged over about 0.1 eV, is 0.07 per eV per atom."]}, "run_times": {"this_calculation": ["VASP, rVV10 single point, 3 runs (4 atoms, light settings): from 22 s (64 k-points, spin-polarised) to 24 s (256 k-points) on 16 vCPUs, summing to 69 s.", "The learned potential PET-OMat, finite-difference Hessian to precondition DFT's relaxation, 3 runs (4 atoms): 10 to 11 s each on 4 vCPUs (AMD EPYC), summing to 31 s.", "VASP, rVV10 relaxation, 3 runs (4 atoms): from 31 s (108 k-points, 4 steps) to 2.8 min (1,323 k-points, 3 steps) on 16 vCPUs, summing to 4.9 min.", "VASP, rVV10 single point with band energies (4 atoms, 500 k-points, bands at 723 k-points): 55 s on 16 vCPUs (AMD EPYC).", "Together these used 1.9 vCPU-hours."]}}